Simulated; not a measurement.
{"formula": "DyFe2SiC", "space_group": "Cmcm", "property": "plasma frequency and Fermi velocity", "method": {"name": "r²SCAN", "program": "Our DFT code and BoltzTraP2 26.3.1", "known_error": "In our tests on 28 metals, its plasma frequencies missed the measured ones by 13% in the median and were mostly too high, most of all in the magnets Fe and FeSn, at 1.7 and 2.6 times the measured."}, "notes": ["BoltzTraP2 interpolated the bands from 12716 irreducible k-points. The sums over the Fermi surface are at 300 K, without spin–orbit coupling. The plasma frequency is Drude's, unscreened. All electrons are taken to have one mean free path λ, which isn't calculated. Correlations that make electrons heavier are left out.", "These are the figures of the magnetic order that is given, and can change much with that order.", "The remaining notes are on the crystal's structure and ground state.", "Dy is calculated as trivalent, with its 4f electrons held in the core, so their moment and levels are left out. Its PAW file is pslibrary's, regenerated with an added f projector that was set by agreement with VASP.", "r²SCAN can give a metal moments that are too large, or that the real one lacks, and can choose the wrong order."], "values": {"plasma_frequency_eV": 2.22, "rms_fermi_velocity_1e5_m_per_s": 2.75, "resistivity_times_mean_free_path_1e-16_ohm_m2": 30.1, "lowest_plasma_frequency_eV": 1.82, "highest_plasma_frequency_eV": 2.45, "resistivity_times_mean_free_path_along_best_axis_1e-16_ohm_m2": 26.1, "resistivity_times_mean_free_path_along_worst_axis_1e-16_ohm_m2": 39.9}, "structure": {"cell": {"a": 3.596, "b": 10.654, "c": 7.045}, "sites": [["Dy", "4c", 0, 0.4579, 0.25], ["Fe", "8f", 0, 0.1665, 0.0549], ["Si", "4c", 0, 0.7333, 0.25], ["C", "4a", 0, 0, 0]], "relaxed_in": "r²SCAN", "starting_structure": "a calculated one from the Materials Project"}, "ground_state": {"method": "r²SCAN", "program": "our DFT code", "energy_above_hull_meV_per_atom": 0, "magnetic_order_without_4f_moments": "antiferromagnetic"}, "notes_on_the_results": {"notes": ["The plasma frequency is 2.45 eV along c, 2.32 along a and 1.82 along b, with a root mean square of 2.22. On their own k-mesh, these sums have 0.34 states per eV and atom at the Fermi level.", "The resistivity times λ is 26.1 × 10⁻¹⁶ Ω m² along c, 27.6 along a and 39.9 along b, with a harmonic mean of 30.1."]}, "run_times": {"this_property": ["Our DFT code, r²SCAN single point with band energies, 62 runs (20 atoms, 336 k-points, spin-polarised): from 23 s (bands at 60 k-points) to 99 s (bands at 439 k-points) on 16 vCPUs (AMD EPYC), summing to 64 min.", "BoltzTraP2, band interpolation and Boltzmann transport, 5 runs (20 atoms): from 4 s (14 bands, 60 irreducible k-points) to 43 s (16 bands, 2,302 irreducible k-points) on 4 vCPUs (AMD EPYC), summing to 65 s.", "BoltzTraP2, band interpolation and Boltzmann transport, 2 runs (20 atoms): 2.5 min (16 bands, 6,201 irreducible k-points) and 11 min (14 bands, 12,716 irreducible k-points) on 32 vCPUs (AMD EPYC).", "Together these used 24 vCPU-hours."]}}